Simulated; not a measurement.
{"property": "core-level binding energies and their shifts (XPS)", "surface": "α-cristobalite SiO₂(101) with 4.9 single silanols per nm²", "species": "What this step leaves on the surface.", "step": "Oxidant's insertion, on α-cristobalite SiO₂(101) with 4.9 single silanols per nm²: first AlMe₃ monomer binds at O–H and loses Me as CH₄; and in this step N₂O puts one oxygen into the grafted atom's bond to Me", "equation": "O–AlMe₂* + N₂O → O–AlMe(OMe)* + N₂", "notation": "A star marks what is bound to the surface. The atoms before a grafted atom count the surface's hydrogens that its ligands have taken, and it may be bonded to more. Me is methyl.", "molecules": ["AlMe₃, trimethylaluminium (TMA)", "N₂O, nitrous oxide"], "structure_from": "r²SCAN+rVV10 in our DFT code relaxed it, after a search with a learned potential. In that functional the step's energy is -3.54 eV, where a negative one is downhill. That doesn't show that the step occurs, and the product may have lower forms.", "series": ["Core levels after a step on several surfaces: first AlMe₃ monomer binds at X–H and loses Me as CH₄; and in this step N₂O puts one oxygen into the grafted atom's bond to Me, changing the surface", "Core levels after a step on α-cristobalite SiO₂(101) with 4.9 single silanols per nm²: first MMe₃ binds at O–H and loses Me as CH₄; and in this step N₂O puts one oxygen into the grafted atom's bond to Me, changing the central atom M", "Core levels after a step on α-cristobalite SiO₂(101) with 4.9 single silanols per nm²: first AlL₃ binds at O–H and loses L as HL; and in this step N₂O puts one oxygen into the grafted atom's bond to L, changing the ligand L", "Core levels after a step on α-cristobalite SiO₂(101) with 4.9 single silanols per nm²: first a precursor of Al binds at O–H and loses Me as CH₄; and in this step N₂O puts one oxygen into the grafted atom's bond to Me, changing the rest of the precursor", "Core levels after a step on α-cristobalite SiO₂(101) with 4.9 single silanols per nm²: first AlMe₃ monomer binds at O–H and loses Me as CH₄; and in this step a molecule puts one oxygen into the grafted atom's bond to Me, changing the molecule"], "slab": "The slab was cut from the bulk crystal, with two sheets of tetrahedra. Its lowest layers are held at the bulk's places, and their cut bonds are capped with H. Its top was annealed with the learned potential PET-MAD-S 1.6, and r²SCAN+rVV10 then chose among several forms. Here its cell has 65 O, 32 Si, 21 H, Al and 2 C in all, on 1.63 nm², which makes 0.61 of the added species per nm².", "definition": "A binding energy is the energy that takes one electron out of that atom's core shell, with the other electrons relaxed and the nuclei held, as in the main line of an X-ray photoelectron spectrum (XPS). It counts from the clean face's vacuum level, with the substrate's own lines held where they are on the clean face, as spectra are aligned in practice. A measured spectrum counts from the sample's Fermi level, and so lies several eV lower, so it's the distances between the lines here, the substrate's included, that compare with one. A shift is this line less the other, so that a positive one is a higher binding energy. Its initial-state part is the change in the depth of the shell's Kohn–Sham level without a hole, and its final-state part is the rest, which is negative where the hole is better screened. Satellites, multiplets and vibrations are left out.", "method": "Plane-wave PAW DFT in VASP 6.6.1, in r²SCAN, HSE06 and PBEsol, all on that one structure, with a cutoff of 450 eV, real-space projectors, Gaussian smearing of 0.05 eV, the Γ point, and the Coulomb kernel cut off across the vacuum. The PAW files are O, Si_GW, H, Al_GW and C. Each energy is the difference of two self-consistent total energies, with and without the hole (ΔSCF). The hole is spherical and has no spin, and the rest of the core is frozen. The runs have no spin. The electron leaves the slab. Our own classical correction turns the thin slab, with a hole in every cell, into a thick solid with one hole. It treats the hole as a charge in a layered dielectric (after Komsa and Pasquarello, Phys. Rev. Lett. 110, 095505, 2013), whose permittivity is the slab's own answer to a field in r²SCAN. With a hole the bands' fillings are held, with few or no empty bands, so VASP's warnings of too few bands and of their order are expected. The energy is minimised until a step gains under 3 meV, or for at most 16 steps (twice, if those still gain over 30), in PBEsol from the ground state's orbitals, and then in each other functional from the last one's. That aims at the state which grows out of the ground state, though where the hole pulls an empty level down, electrons can drift into it. Charges are Bader's, from critic2, and count the hole's own. They're only a rough guide to a shift, since a hole makes its atom's basin swell, and the border between two atoms of one element moves easily. So a species' gain of Bader electrons overstates what the hole draws from the slab, most of all where its atom is bonded to the surface. A bond here is a distance within about 0.4 Å of the sum of two covalent radii. For H that is 0.3 Å, so a line's fragment may be named without an H that bridges to the surface.", "scale": "The calculation gives only differences, so each functional is made to match one measured line of each element, which no shift depends on: Al 2p3/2 at 72.7 eV from the Fermi level in aluminium (as given by Preobrajenski et al., 2021), with HSE06 made to match r²SCAN on AlCl3 gas instead; O 1s at 539.9 eV in H2O gas (as given by Ozaki et al., 2016); C 1s at 290.84 eV in CH4 gas (as given by Wang and Chong, 2025); Si 2p3/2 at 107.1 eV in SiH4 gas (our estimate from the 107.3 eV that Ozaki et al., 2016 give for Si 2p, which we take for the doublet's centre). ", "known_errors": "Our lab check was on OH, water and small molecules on oxides, half of them on TiO₂. r²SCAN missed 14 measured shifts between two lines of one element in one sample by 0.30 eV on average, or 11% of their mean size (HSE06 by 0.31 eV and PBEsol by 0.29 eV), and by 1.1 at most, and had the right sign in 14 of the 14 of 0.2 eV or more. It missed 4 distances between lines of unlike elements by 0.34 eV on average, or 0.16% (HSE06 by 0.26 eV and PBEsol by 0.53 eV), and by 0.5 at most. That met our own marks. It had no case like this one, with such a species on this sort of substrate, so these values' errors may be larger. The scale of Al is set in a metallic crystal, and carries over to other materials less well. On such scales r²SCAN's binding energies of gases were off from measurements by -0.1 to +0.1 eV for Sn, -1.2 to -0.3 eV for Ti, -1.1 to -0.3 eV for Cr, +0.3 to +0.4 eV for Fe and +0.2 to +0.9 eV for Co (at most 0.3%), and no other element was tested. A distance between such a line and another element's has that error too, and shifts between like compounds should be surer. On the molecules by which we chose the PAW files, r²SCAN's shifts differed on average from those of all-electron PySCF, whose whole core relaxes, by 0.15 eV for Al (6%; 6 molecules; 0.09 eV in the final-state part alone), 0.03 eV for O (2%; 8 molecules; 0.05 eV in the final-state part alone), 0.05 eV for C (1%; 10 molecules; 0.03 eV in the final-state part alone) and 0.18 eV for Si (7%; 6 molecules; 0.11 eV in the final-state part alone). In tests on a few insulators and semiconductors, a line moved by 0.03 eV on average and 0.16 at most with the holes twice as far apart, at the same coverage (21 holes, in PBEsol); by 0.03 eV on average and 0.10 at most with a thicker slab (9 holes, in PBEsol); by 0.01 eV on average and 0.08 at most with a finer k-mesh (15 holes, in PBEsol); by 0.03 eV on average and 0.13 at most with a cutoff of 600 eV and exact projectors (9 holes, in r²SCAN). Between our thin slabs of one compound, the distance of the substrate's own lines from each other varies by up to about 0.4 eV (0.7 in SrTiO₃). No shift of a surface species from a free molecule was checked against measurements, and such a one also has the error of the face's vacuum level. The lines are for this coverage, and include the field of the species in the other cells. In three PBEsol tests outside metals, a quarter of the coverage moved a line by 0.14 to 0.37 eV, or 14 to 27% of the species' change to the vacuum level. A line also depends on its structure: bonds 0.02 Å shorter moved one molecule's Hf 4f by 0.22 eV.", "substrate": {"about": "Its own lines are of a hole on one atom near the clean slab's middle, which is only 4 Å under its outermost atoms, moved by their initial-state shifts to the mean of that element's atoms there.", "binding_energy_eV": {"Si 2p3/2": {"r²SCAN": 108.64, "HSE06": 108.69, "PBEsol": 108.4}, "O 1s": {"r²SCAN": 537.97, "HSE06": 537.95, "PBEsol": 537.94}}, "electronic_permittivity_in_the_slab's_middle_in_r²SCAN": 2.2, "change_of_the_vacuum_level_from_the_clean_face's_in_r²SCAN_eV": -0.09}, "lines": [{"line": "Al 2p3/2", "atom": "Al1", "which_is": "Al in C2H6AlO, bonded to O and C, and to 2 O of the surface", "atoms_like_it_with_itself": 1, "bond_lengths_ang": {"O": [1.74], "C": [1.94], "surface O": [1.73, 1.98]}, "height_over_the_clean_face's_outermost_heavy_atom_ang": 0.9, "binding_energy_eV": {"r²SCAN": 79.55, "HSE06": 79.53, "PBEsol": 79.41}, "shifts": [{"from": "free AlMe3's Al bonded to 3 C", "eV": {"r²SCAN": 0.21, "HSE06": 0.23, "PBEsol": 0.09}, "initial-state_part_in_r²SCAN_eV": 0.77, "final-state_part_in_r²SCAN_eV": -0.56}], "in_r²SCAN": {"bader_charge_without_and_with_the_hole_e": [2.42, 2.76], "species'_gain_of_bader_electrons_with_the_hole": 0.24, "correction_for_the_hole's_images_already_included_eV": 2.17}}, {"line": "O 1s", "atom": "O2", "which_is": "O in C2H6AlO, bonded to C and Al", "atoms_like_it_with_itself": 1, "bond_lengths_ang": {"C": [1.42], "Al": [1.74]}, "hydrogen_bonds": ["accepted from O, 1.57 Å from the H"], "height_over_the_clean_face's_outermost_heavy_atom_ang": 1.2, "binding_energy_eV": {"r²SCAN": 537.19, "HSE06": 537.16, "PBEsol": 537.3}, "shifts": [{"from": "the substrate's own line", "eV": {"r²SCAN": -0.78, "HSE06": -0.8, "PBEsol": -0.64}, "initial-state_part_in_r²SCAN_eV": -0.86, "final-state_part_in_r²SCAN_eV": 0.08}, {"from": "free N2O's O bonded to N", "eV": {"r²SCAN": -4.61, "HSE06": -4.53, "PBEsol": -4.52}, "initial-state_part_in_r²SCAN_eV": -3.02, "final-state_part_in_r²SCAN_eV": -1.59}], "in_r²SCAN": {"bader_charge_without_and_with_the_hole_e": [-1.37, -0.76], "species'_gain_of_bader_electrons_with_the_hole": 0.12, "correction_for_the_hole's_images_already_included_eV": 2.19}}, {"line": "C 1s", "atom": "C3", "which_is": "C in C2H6AlO, bonded to 3 H and O", "atoms_like_it_with_itself": 1, "bond_lengths_ang": {"H": [1.09, 1.1, 1.1], "O": [1.42]}, "height_over_the_clean_face's_outermost_heavy_atom_ang": 1.8, "binding_energy_eV": {"r²SCAN": 291.87, "HSE06": 291.88, "PBEsol": 291.79}, "shifts": [{"from": "free AlMe3's C bonded to 3 H and Al", "eV": {"r²SCAN": 2.41, "HSE06": 2.4, "PBEsol": 2.25}, "initial-state_part_in_r²SCAN_eV": 2.55, "final-state_part_in_r²SCAN_eV": -0.14}], "in_r²SCAN": {"bader_charge_without_and_with_the_hole_e": [0.62, -0.54], "species'_gain_of_bader_electrons_with_the_hole": 0.08, "correction_for_the_hole's_images_already_included_eV": 2.24}}, {"line": "C 1s", "atom": "C4", "which_is": "C in C2H6AlO, bonded to 3 H and Al", "atoms_like_it_with_itself": 1, "bond_lengths_ang": {"H": [1.09, 1.09, 1.1], "Al": [1.94]}, "height_over_the_clean_face's_outermost_heavy_atom_ang": 2.3, "binding_energy_eV": {"r²SCAN": 289.09, "HSE06": 289.14, "PBEsol": 289.19}, "shifts": [{"from": "free AlMe3's C bonded to 3 H and Al", "eV": {"r²SCAN": -0.37, "HSE06": -0.34, "PBEsol": -0.36}, "initial-state_part_in_r²SCAN_eV": 0.13, "final-state_part_in_r²SCAN_eV": -0.5}], "in_r²SCAN": {"bader_charge_without_and_with_the_hole_e": [-0.71, -1.37], "species'_gain_of_bader_electrons_with_the_hole": 0.09, "correction_for_the_hole's_images_already_included_eV": 2.3}}, {"line": "O 1s", "atom": "O5", "which_is": "surface O bonded to H and Si, and to Al of the species", "atoms_like_it_with_itself": 1, "bond_lengths_ang": {"H": [0.97], "Si": [1.69], "species Al": [1.98]}, "height_over_the_clean_face's_outermost_heavy_atom_ang": -0.1, "binding_energy_eV": {"r²SCAN": 540.08, "HSE06": 540.07, "PBEsol": 539.95}, "shifts": [{"from": "the substrate's own line", "eV": {"r²SCAN": 2.11, "HSE06": 2.12, "PBEsol": 2.01}, "initial-state_part_in_r²SCAN_eV": 1.76, "final-state_part_in_r²SCAN_eV": 0.35}], "in_r²SCAN": {"bader_charge_without_and_with_the_hole_e": [-1.52, -0.92], "correction_for_the_hole's_images_already_included_eV": 2.06}}, {"line": "O 1s", "atom": "O6", "which_is": "surface O bonded to Si, and to Al of the species", "atoms_like_it_with_itself": 1, "bond_lengths_ang": {"Si": [1.59], "species Al": [1.73]}, "height_over_the_clean_face's_outermost_heavy_atom_ang": -0.3, "binding_energy_eV": {"r²SCAN": 536.79, "HSE06": 536.74, "PBEsol": 536.81}, "shifts": [{"from": "the substrate's own line", "eV": {"r²SCAN": -1.18, "HSE06": -1.21, "PBEsol": -1.13}, "initial-state_part_in_r²SCAN_eV": -1.12, "final-state_part_in_r²SCAN_eV": -0.06}], "in_r²SCAN": {"bader_charge_without_and_with_the_hole_e": [-1.62, -0.89], "correction_for_the_hole's_images_already_included_eV": 2.04}}], "agreement_of_the_functionals": {"shifts_whose_sign_they_agree_on": 6, "shifts_whose_sign_they_disagree_on": 0, "other_shifts_within_0.1_eV_of_zero_in_one_or_more": 1, "their_mean_span": "0.11 eV, or 6% of the shifts' mean size"}, "clean_face's_top_atoms'_binding_energies_in_r²SCAN_eV": ["O bonded to H and Si, 0.3 Å deep: 538.52", "O bonded to 2 Si, 1.3 Å deep: 538.13", "O bonded to 2 Si, 1.9 Å deep: 538.04", "O bonded to 2 Si, 2.9 Å deep: 537.98"], "structure": {"about": "In Å, with z along the outward normal. The atoms with lines are numbered, and the rest of the species and the slab's nearest atoms follow.", "cell_ang": [[12.857, 0.0, 0.0], [-2.052, 12.692, 0.0], [0.0, 0.0, 22.0]], "atoms": ["Al1 0.00 0.00 0.00", "O2 -0.12 1.71 0.29", "C3 0.84 2.53 0.92", "C4 0.33 -1.25 1.44", "O5 1.75 -0.09 -0.92", "O6 -1.22 -0.39 -1.16", "H 1.54 1.94 1.53", "H 0.34 3.25 1.58", "H 1.42 3.09 0.18", "H -0.57 -1.41 2.04", "H 0.63 -2.23 1.07", "H 1.11 -0.91 2.13", "H 2.17 -0.96 -0.76", "H -1.25 2.58 -0.37", "Si -1.58 -0.97 -2.59", "Si 2.18 0.68 -2.36", "O 0.87 1.55 -2.66", "O -1.93 3.18 -0.82", "O -1.13 0.12 -3.74", "O -0.76 -2.35 -2.85", "O 2.42 -0.49 -3.43", "O -3.14 -1.37 -2.83", "O 3.47 1.62 -2.17", "O 2.36 -3.40 -1.19", "Si -0.35 1.53 -3.75", "O -0.28 4.86 -2.16", "H 3.25 -3.49 -0.84"]}, "run_times": ["the ground state of a slab in VASP, in PBEsol and then r²SCAN and then HSE06, with its answer to a field (121 atoms): 817 s on 16 vCPUs (Intel Xeon).", "a core hole of a slab in VASP, in PBEsol and then r²SCAN and then HSE06, 6 runs (121 atoms): 618 to 922 s each on 16 vCPUs (AMD EPYC, Intel Xeon)."]}